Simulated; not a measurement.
{"film": "amorphous InGaZnO₄", "defect": "one added H", "method": "Plane-wave PAW DFT in VASP 6.6.1, with the potentials In_d, Ga_d_GW, Zn, O and H, at 450 eV, in a periodic amorphous cell of about 72 metal atoms, made self-consistent at the one k-point (¼, ¼, ¼). Each run begins with a rough one in PBEsol, which in a charged cell gives a BRMIX warning, as it starts from neutral atoms. Every run is a single point at a structure that r²SCAN relaxed in our DFT code, in a cell that a learned potential had quenched. A defect's structure is a minimum from a search about one site. It needn't be the lowest there, nor its charge the stable one. The cell has one defect for about 100 O, and a uniform background cancels any charge. Its O are matched to the perfect film's by the least movement, which also names any vacant site, and a distance from the defect is from the nearest of that site and its H. r²SCAN and LAK are meta-GGAs, and HSE06 is a screened hybrid. A quadrupole coupling, as NMR sees it, is C_Q = eQV_zz/h, where V_zz is the largest principal value in size of the electric field gradient at the nucleus, with the atoms at rest and no spin. η is that tensor's asymmetry, from 0 to 1, and near 1 the sign of C_Q means little. Q is 2.85783 for ²H, −25.58 for ¹⁷O, 772 for ¹¹⁵In, 107 for ⁷¹Ga and 122 for ⁶⁷Zn, in mb (Pyykkö, Mol. Phys. 116, 1328, 2018), the last good to 8%. The cores are frozen, so their polarisation is left out. The atoms described are any H, any hydroxyl's O, the nearest metal to any H on metal and, where electrons are trapped, the nearby metal or pair of metals whose spheres gain most s electrons in r²SCAN. Beside an H, those must also match the metals that hold the electrons in our DFT code. If that leaves no O or no metal, the most changed one is added, which is that within 4 Å whose 1s level the defect moves most, up or down. In, Ga and Zn count as bonded to O within 2.65, 2.35 and 2.5 Å, and to H within 2.45, 2.2 and 2.25, and H to O within 1.3.", "film's_making": "The film is modelled by 8 cubic, periodic and stoichiometric cells of 168 atoms, with no surface and no hydrogen of their own. A learned potential cooled each from a melt, at 10 K/ps from 1,900 to 700 K, at no pressure. r²SCAN relaxed the cells to zero pressure, though a cube keeps a shear stress of about 1 GPa, and aged them: it put a vacancy (neutral, and +2) or a proton at each O, or a hydride beside each metal atom, relaxed, undid that and relaxed again, and kept any form that was over 0.04 eV lower with no O–O or metal–metal bond. A wider search can still find lower ones. A sputtered or ALD film isn't made so, and its structure may differ.", "known_errors": "Against PySCF's r²SCAN with all electrons in 11 small molecules, the gradients at In, Ga and Zn were on average 10 to 12% too small with the usual potentials, and 2 to 4% with semicore ones, which free the next s and p shells. With either they were about 4% too small at O, and 3% too large at H. In four cells of amorphous InGaZnO₄, semicore potentials raised In's by 10%, Ga's by 9% and Zn's by 4%. No value here is corrected for that. In five defects' cells with the usual potentials, a cutoff of 600 eV or four k-points moved an element's in r²SCAN by under 1% on average. No larger cell was tried, and no second code has repeated a film.", "lab_check": "Against seven measured couplings of Zn, Ga and O in crystalline oxides and hydroxides, r²SCAN's median miss was 20%, which misses our bar of 15%, LAK's 20% and HSE06's 18%. r²SCAN's were 20 to 26% too small at three Ga, 43% at the one Zn, and up to 17% too large at three O. With semicore potentials, which we tried afterwards, its median miss was 18%. We found none at In or H, or in a film.", "series": "Quadrupole couplings: added H atoms in amorphous InGaZnO₄", "cell": {"name": "cell 7, site 105", "atoms_with_no_defect": "In24 Ga24 Zn24 O96", "side_Å": 12.85, "film's_density_g/cm³": 5.84}, "charge": "−1", "hydrogen_is": "a hydroxyl", "atoms_within_4_Å_of_the_defect_or_described_below,_by_their_numbers_in_this_cell,_xyz_in_Å": "H 168: 0.00 0.00 0.00; O 105: -0.27 0.93 0.01; O 101: 0.22 -1.79 -0.60; Ga 28: -1.33 -1.15 -1.43; Ga 29: 0.40 1.58 -1.76; O 133: 1.95 0.64 -1.31; Zn 52: 2.10 -1.19 -0.33; In 5: 0.40 1.42 2.17; O 84: -0.91 0.37 -2.44; O 150: -2.51 -0.81 -0.03; Zn 48: -2.25 1.39 0.23; In 20: -1.42 -1.17 1.92; O 163: 1.62 2.57 0.75; O 121: -1.27 2.65 1.75; O 73: 3.37 0.05 0.92; Ga 25: 3.09 1.65 0.01; O 164: 1.58 0.00 3.28; O 98: 2.47 -2.52 1.11; O 125: -2.61 2.19 -1.47; O 144: 0.12 3.40 -1.57; O 120: -0.03 -2.68 2.70; In 21: 0.08 -3.88 -0.60; Zn 57: -0.35 3.92 0.47", "about_this_form": ["A wider search in r²SCAN has since found a lower form at this site and charge.", "In r²SCAN this form's highest filled level lies over the conduction edge or within 0.3 eV of it, so in a larger cell the band may take its electrons.", "Its H is bonded as at charge +1, and metals nearby trap the two further electrons. Except in Ga-rich films with no In, such forms nearly always lie over their site's form at +1 in HSE06, even with the Fermi level at the conduction edge.", "The film doesn't go back once this defect is undone, so its changes include a lasting rearrangement."], "nuclei": [{"nucleus": "²H of atom 168", "is": "a hydroxyl's H", "neighbours_(and_how_many_O_each_metal_has)": "nearest O at 0.972 and 1.90 Å; its O has Ga at 2.00 Å (5 O), Zn at 2.04 Å (5 O), In at 2.31 Å (5 O)", "C_Q_MHz": {"r²SCAN": 0.26, "LAK": 0.258, "HSE06": 0.262}, "η": {"r²SCAN": 0.02, "LAK": 0.02, "HSE06": 0.02}}, {"nucleus": "¹⁷O of atom 105", "is": "a hydroxyl's O", "neighbours_(and_how_many_O_each_metal_has)": "Ga at 2.00 Å (5 O), Zn at 2.04 Å (5 O), In at 2.31 Å (5 O); H at 0.972 Å", "from_the_defect_Å": 0.97, "in_the_perfect_film": "Zn at 2.01 Å (5 O), In at 2.06 Å (5 O), In at 2.06 Å (5 O)", "moved_from_there_Å": 1.19, "in_the_perfect_film_in_r²SCAN": {"C_Q_MHz": 3.16, "η": 0.18}, "C_Q_MHz": {"r²SCAN": -6.59, "LAK": -6.97, "HSE06": -6.59}, "η": {"r²SCAN": 0.32, "LAK": 0.28, "HSE06": 0.3}}, {"nucleus": "¹¹⁵In of atom 20", "is": "a metal with a share of the trapped electrons", "neighbours": "O at 2.19, 2.21, 2.27 and 2.40 Å; nearest metal Zn at 3.09 Å", "from_the_defect_Å": 2.66, "in_the_perfect_film": "O at 2.06, 2.10, 2.15, 2.20 and 2.26 Å; nearest metal Zn at 3.02 Å", "moved_from_there_Å": 0.39, "s_electrons_gained_in_r²SCAN": 0.18, "in_the_perfect_film_in_r²SCAN": {"C_Q_MHz": 260, "η": 0.9}, "C_Q_MHz": {"r²SCAN": 129, "LAK": 137, "HSE06": 145}, "η": {"r²SCAN": 0.42, "LAK": 0.46, "HSE06": 0.46}}], "other_atoms_within_4_Å": {"columns": "the atom (and its neighbours), its distance from the defect in Å, C_Q in MHz in the perfect film in r²SCAN, the same here in r²SCAN, LAK and HSE06, and η here in r²SCAN", "rows": ["O 101 (InGaZn) 1.90 3.89 4.48 4.14 4.79 0.24", "Ga 28 (4 O) 2.26 7.2 -10.5 -10.4 -11.0 0.43", "Ga 29 (5 O, was 4 O) 2.40 21.5 -13.1 -13.3 -13.5 0.75", "O 133 (InGa2Zn) 2.44 -2.45 -1.87 -1.80 -1.86 0.32", "Zn 52 (5 O) 2.44 24.7 21.6 22.2 21.7 0.19", "In 5 (5 O) 2.62 272 212 215 231 0.84", "O 84 (Ga3Zn) 2.63 3.91 3.81 3.71 3.87 0.85", "O 150 (InGaZn2) 2.64 3.86 3.14 2.99 3.16 0.70", "Zn 48 (5 O) 2.66 21.5 22.1 22.6 22.7 0.82", "O 163 (In2GaZn) 3.13 -2.61 -2.86 -2.76 -2.92 0.86", "O 121 (In2Zn2) 3.42 3.49 3.33 3.08 3.45 0.67", "O 73 (In2GaZn) 3.49 -2.95 -2.81 -2.65 -2.97 0.59", "Ga 25 (5 O) 3.51 14.5 14.9 14.8 15.4 0.83", "O 164 (In3Zn) 3.64 -2.50 -2.67 -2.44 2.66 0.94", "O 98 (InGaZn2) 3.70 1.78 1.77 1.67 1.78 0.44", "O 125 (InGaZn) 3.70 4.26 4.29 4.02 4.47 0.35", "O 144 (InGa2Zn) 3.75 4.33 3.94 3.69 4.05 0.86", "O 120 (InGaZn2) 3.80 3.18 2.39 -2.17 2.37 0.93", "In 21 (4 O, was 5 O) 3.93 44 -44 -44 -45 0.92", "Zn 57 (5 O) 3.97 13.4 -11.9 -12.0 -12.0 0.92"]}, "run_times": ["r²SCAN ground state, with core levels and field gradients, in VASP, 2 runs (168 to 169 atoms): 541 to 661 s each on 16 vCPUs (AMD EPYC).", "LAK ground state, with core levels and field gradients, in VASP (169 atoms): 747 s on 16 vCPUs (Intel Xeon).", "HSE06 ground state, with core levels and field gradients, in VASP (169 atoms): 3,250 s on 16 vCPUs (AMD EPYC)."]}